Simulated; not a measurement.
{"film": "amorphous Ga–Zn oxide (Ga:Zn = 1:2)", "defect": "an oxygen vacancy", "method": "Plane-wave PAW DFT in VASP 6.6.1, with the potentials In_d, Ga_d_GW, Zn, O and H, at 450 eV, in a periodic amorphous cell of about 72 metal atoms, made self-consistent at the one k-point (¼, ¼, ¼). Each run begins with a rough one in PBEsol, which in a charged cell gives a BRMIX warning, as it starts from neutral atoms. Every run is a single point at a structure that r²SCAN relaxed in our DFT code, in a cell that a learned potential had quenched. A defect's structure is a minimum from a search about one site. It needn't be the lowest there, nor its charge the stable one. The cell has one defect for about 100 O, and a uniform background cancels any charge. Its O are matched to the perfect film's by the least movement, which also names any vacant site, and a distance from the defect is from the nearest of that site and its H. r²SCAN and LAK are meta-GGAs, and HSE06 is a screened hybrid. A hyperfine coupling, as ESR or ENDOR sees it, is between the cell's one unpaired electron and a nucleus, with the atoms at rest, scalar relativity and no spin–orbit coupling. It has an isotropic (Fermi contact) part and a dipolar one, and its principal values include both. The core's polarisation is included for O, and left out for the metals. The nuclear g-factors are 5.586 for ¹H, −0.758 for ¹⁷O, 1.231 for ¹¹⁵In, 1.344 for ⁶⁹Ga and 0.350 for ⁶⁷Zn, from PySCF's table. An atom's spin is that within its own sphere, so the atoms' spins add up to less than one, and H's small sphere holds only about 37% of a neutral H atom's. The spread is the share of the atoms over which the spin lies, by the participation ratio of their spins' sizes. The pattern's standard deviation is that in field of all the ESR lines together, resolved splittings included, from the couplings of all the cell's In, Ga and H, taken as those isotopes, over all directions, at a g of 2 and in a much greater field. It isn't one line's width, and where one nucleus gives most of it, ESR may see separate lines. In, Ga and Zn count as bonded to O within 2.65, 2.35 and 2.5 Å, and to H within 2.45, 2.2 and 2.25, and H to O within 1.3.", "film's_making": "The film is modelled by 7 cubic, periodic and stoichiometric cells of 156 atoms, with no surface and no hydrogen of their own. A learned potential cooled each from a melt, at 30 K/ps from 1,900 to 700 K, at no pressure. Most compositions were cooled more slowly, but those like this one then tend to crystallise. 1 more of this film's cells was dropped for beginning to crystallise. r²SCAN relaxed the cells to zero pressure, though a cube keeps a shear stress of about 1 GPa, and aged them: it put a vacancy (neutral, and +2) or a proton at each O, or a hydride beside each metal atom, relaxed, undid that and relaxed again, and kept any form that was over 0.04 eV lower with no O–O or metal–metal bond. A wider search can still find lower ones. A sputtered or ALD film isn't made so, and its structure may differ.", "known_errors": "Such a form is almost never the stable one, and many sites have none. Of about 2,100, 99% lay over the mean of the two neighbouring charges in HSE06, and a neutral H atom by 1.7 to 3.2 eV. In eight small radicals in r²SCAN, each element's largest principal values were on average within 3% of those of PySCF with all electrons. In another, whose spin lies in a p orbital of O, r²SCAN's isotropic part there was 50% too large, and HSE06's 4%. At a Zn with spin in its d shell, the core's term that is left out can exceed the isotropic coupling. In six defects' cells in r²SCAN, four k-points moved the largest isotropic coupling by at most 3%, though in three the gap closed, so a larger cell, which wasn't tried, might not hold the electron so. LAK's and HSE06's values are at r²SCAN's structure, and would differ at their own. No second code has repeated a film.", "lab_check": "Against the largest principal values at ten nuclei, of interstitial Zn in ZnSe, H in CaF₂, muonium in MgO and the radicals ZnH, GaO and InO, HSE06's median miss was 5%, with eight within 30%, which passes our bars of 15% and three quarters. r²SCAN's was 5%, and LAK's 6%. But the only Ga and In among them, in GaO and InO, were 46 and 68% too small in HSE06, 30 and 44% in r²SCAN, and 10 and 12% in LAK. We found no measured coupling of a vacancy, or in a film.", "series": "Hyperfine couplings: oxygen vacancies in amorphous Ga–Zn oxide (Ga:Zn = 1:2)", "cell": {"name": "cell 5, site 113", "atoms_with_no_defect": "Ga24 Zn48 O84", "side_Å": 12.67, "film's_density_g/cm³": 5.14}, "charge": "+1", "metals_about_the_vacant_site_in_the_perfect_film": "GaZn2", "atoms_within_4_Å_of_the_defect_or_described_below,_by_their_numbers_in_this_cell,_xyz_in_Å": "the vacant site: 0.00 0.00 0.00; Ga 22: -0.21 -0.89 -1.36; Zn 44: 1.62 0.96 -0.15; Zn 32: -0.99 1.19 1.40; O 80: 0.52 2.22 0.76; O 105: 0.57 -2.20 1.03; O 113: -1.73 -1.94 -0.86; O 92: -1.24 0.25 -2.48; O 128: 2.37 -0.07 1.54; O 107: -2.72 0.80 0.03; Ga 14: 1.17 -1.16 2.42; O 133: -0.24 0.00 2.92; O 98: 2.95 0.01 -1.17; O 153: 0.82 -2.01 -2.41; O 91: 1.02 2.52 -1.98; Zn 56: -1.16 -3.09 0.71; Ga 20: -3.18 -0.75 -0.91; Zn 65: -0.72 2.09 -2.84; Zn 64: 3.37 -1.32 0.28; Zn 49: 2.41 -0.77 -2.90; Zn 37: 0.13 3.86 -0.81; O 131: -2.34 2.36 2.16; Ga 6: -2.28 -0.42 -3.91; Zn 40: -0.37 -2.84 -3.66", "electrons": "one more than O²⁻, OH⁻, H⁻ and H₂ need", "spin's_spread": {"r²SCAN": 0.039, "LAK": 0.039, "HSE06": 0.034}, "atom_with_the_most_spin_in_its_sphere": {"r²SCAN": "Ga 22", "LAK": "Ga 22", "HSE06": "Ga 22"}, "nuclei,_which_are_any_H_and_the_atoms_with_the_most_spin_or_contact_density": [{"nucleus": "⁶⁹Ga of atom 22", "neighbours": "O at 1.85, 1.90 and 1.92 Å; nearest metal Zn at 2.87 Å", "from_the_defect_Å": 1.64, "in_the_perfect_film": "O at 1.77, 1.83, 1.86 and 1.91 Å; nearest metal Ga at 2.93 Å", "moved_from_there_Å": 0.28, "spin_in_s,_p_and_d": {"r²SCAN": "0.127 0.120 0.004", "LAK": "0.132 0.121 0.002", "HSE06": "0.133 0.125 0.006"}, "isotropic_coupling_MHz": {"r²SCAN": 2451, "LAK": 2591, "HSE06": 2540}, "principal_values_MHz": {"r²SCAN": [2376, 2377, 2600], "LAK": [2511, 2513, 2750], "HSE06": [2462, 2463, 2696]}}, {"nucleus": "¹⁷O of atom 92", "neighbours_(and_how_many_O_each_metal_has)": "Ga at 1.89 Å (5 O), Ga at 1.90 Å (3 O), Zn at 1.95 Å (4 O)", "from_the_defect_Å": 2.78, "in_the_perfect_film": "Ga at 1.86 Å (4 O), Ga at 1.86 Å (5 O), Zn at 1.97 Å (4 O)", "moved_from_there_Å": 0.23, "spin_in_s,_p_and_d": {"r²SCAN": "0.007 0.048 0.000", "LAK": "0.007 0.051 0.000", "HSE06": "0.007 0.047 0.000"}, "isotropic_coupling_MHz": {"r²SCAN": -59.7, "LAK": -61.9, "HSE06": -60.0}, "principal_values_MHz": {"r²SCAN": [-49.8, -50.1, -79.1], "LAK": [-52.3, -52.4, -80.8], "HSE06": [-50.1, -50.6, -79.4]}}, {"nucleus": "⁶⁷Zn of atom 44", "neighbours": "O at 1.91, 1.93, 2.11 and 2.48 Å; nearest metal Ga at 2.87 Å", "from_the_defect_Å": 1.88, "in_the_perfect_film": "O at 1.93, 1.95, 1.96 and 2.09 Å; nearest metal Zn at 2.80 Å", "moved_from_there_Å": 0.2, "spin_in_s,_p_and_d": {"r²SCAN": "0.005 0.024 0.027", "LAK": "0.003 0.024 0.026", "HSE06": "0.008 0.026 0.022"}, "isotropic_coupling_MHz": {"r²SCAN": 19.2, "LAK": 10.7, "HSE06": 27.9}, "principal_values_MHz": {"r²SCAN": [8.9, 16.2, 32.6], "LAK": [0.1, 7.2, 24.8], "HSE06": [18.2, 24.3, 41.4]}}, {"nucleus": "¹⁷O of atom 98", "neighbours_(and_how_many_O_each_metal_has)": "Zn at 1.93 Å (4 O), Zn at 1.98 Å (4 O), Zn at 2.00 Å (4 O), Zn at 2.02 Å (4 O)", "from_the_defect_Å": 3.18, "in_the_perfect_film": "Zn at 1.95 Å (4 O), Zn at 1.97 Å (4 O), Zn at 2.00 Å (4 O), Zn at 2.00 Å (4 O)", "moved_from_there_Å": 0.08, "spin_in_s,_p_and_d": {"r²SCAN": "0.003 0.046 0.000", "LAK": "0.003 0.047 0.000", "HSE06": "0.003 0.042 0.000"}, "isotropic_coupling_MHz": {"r²SCAN": -28.3, "LAK": -30.3, "HSE06": -27.8}, "principal_values_MHz": {"r²SCAN": [-19.2, -19.3, -46.5], "LAK": [-21.7, -21.8, -47.4], "HSE06": [-19.3, -19.5, -44.8]}}, {"nucleus": "⁶⁹Ga of atom 6", "neighbours": "O at 1.86, 1.88, 1.89, 2.01 and 2.04 Å; nearest metal Ga at 2.84 Å", "from_the_defect_Å": 4.55, "in_the_perfect_film": "O at 1.86, 1.87, 1.87, 2.03 and 2.05 Å; nearest metal Ga at 2.83 Å", "moved_from_there_Å": 0.15, "spin_in_s,_p_and_d": {"r²SCAN": "0.004 0.005 0.001", "LAK": "0.004 0.005 0.001", "HSE06": "0.004 0.005 0.001"}, "isotropic_coupling_MHz": {"r²SCAN": 71.0, "LAK": 68.5, "HSE06": 64.5}, "principal_values_MHz": {"r²SCAN": [67.0, 67.2, 78.8], "LAK": [64.3, 64.4, 76.8], "HSE06": [60.7, 60.9, 72.0]}}, {"nucleus": "⁶⁷Zn of atom 40", "neighbours": "O at 1.91, 1.95, 1.96 and 2.13 Å; nearest metal Zn at 2.82 Å", "from_the_defect_Å": 4.65, "in_the_perfect_film": "O at 1.91, 1.96, 1.96 and 2.14 Å; nearest metal Zn at 2.79 Å", "moved_from_there_Å": 0.06, "spin_in_s,_p_and_d": {"r²SCAN": "0.002 0.002 0.001", "LAK": "0.002 0.002 0.001", "HSE06": "0.002 0.002 0.001"}, "isotropic_coupling_MHz": {"r²SCAN": 9.8, "LAK": 9.1, "HSE06": 8.8}, "principal_values_MHz": {"r²SCAN": [9.0, 9.5, 10.8], "LAK": [8.4, 8.8, 10.1], "HSE06": [8.1, 8.5, 9.7]}}], "ESR_pattern's_standard_deviation_mT": {"whole": {"r²SCAN": 98.0, "LAK": 103.6, "HSE06": 101.6}, "without_the_nucleus_that_adds_most": {"r²SCAN": 3.1, "LAK": 3.0, "HSE06": 2.8}}, "run_times": ["r²SCAN single point with spin, and hyperfine couplings, in VASP (155 atoms): 1,361 s on 16 vCPUs (AMD EPYC).", "LAK single point with spin, and hyperfine couplings, in VASP (155 atoms): 1,479 s on 16 vCPUs (AMD EPYC).", "HSE06 single point with spin, and hyperfine couplings, in VASP (155 atoms): 3,389 s on 32 vCPUs (AMD EPYC)."]}